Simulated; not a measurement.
{"guest": "Pd", "face": "PtSi(011)", "about": "Pd in place of Si, from the face inwards. That bears on whether it gathers at the face of a growing film of PtSi, or is buried in it. The face was cut from the crystal with a = 5.66, b = 3.63, c = 5.97 Å, with Si outermost.", "method": "Plane-wave PAW DFT in VASP 6.6.1, with its usual datasets at 450 eV. rev-vdW-DF2 made the structures, from the proposals of the learned potential PET-MAD. RPBE, BEEF-vdW and r²SCAN+rVV10 are single points on those, with all lengths scaled to each one's own lattice. The face is an ideal one, in a small cell with no other defect, and energies are electronic unless they say otherwise. The slab is Pt32Si32, 11.3 Å thick with its lowest 20 atoms held, in a cell of 0.79 nm² by 24.9 Å. Its k-mesh is 3×3 for structures and 4×4 shifted for energies, which are extrapolated from a Gaussian smearing of 0.2 eV, and have a dipole correction. The slab's runs have no spin, and each state was tested for a magnet from one start in rev-vdW-DF2. As the clean slab relaxed, an atom moved by 0.34 Å from the ideal cut. Against rev-vdW-DF2's, lengths are +0.7% in RPBE, +0.5% in BEEF-vdW, -0.5% in r²SCAN+rVV10. The guest is counted from solid Pd, and the atom that it replaces from solid Si, which needn't be in equilibrium with this compound.", "search": "One Si atom was replaced in each of 4 of its planes. At each site, PET-MAD relaxed 32 starts up to 1.5 Å off the site, and DFT the lowest one or two that stayed within 2.4 Å of it and left the other atoms on theirs. Any structure in which whole planes of the film had slid was set aside, even if lower, since these values are for the unfaulted film. The guest may be lower between the atoms, on top of the face, or where a neighbour has filled the site, none of which is sought here, and nor is any barrier.", "known_errors": ["Our check against measurements, mostly quoted ones, had only lone atoms in pure metals, with no halogen and only two on a lattice site. It added the interstitials' zero-point energies. For the deepest H's energy against the enthalpy of solution in the bulk, in 14 cases (H), rev-vdW-DF2 was off by a mean 0.11 eV (24% of their mean size), and by 21% in the changes between them, which met our mark. The first figure is 42% in RPBE, 52% in BEEF-vdW and 23% in r²SCAN+rVV10. For the face's state against the deepest, beside the enthalpy of segregation, in 15 cases (C, S, Si and H), rev-vdW-DF2 was off by a mean 0.29 eV (23% of their mean size), and by 56% in the changes between them, which missed our mark. The first figure is 25% in RPBE, 25% in BEEF-vdW and 30% in r²SCAN+rVV10. Those on a lattice site were off by 0.70 eV (50%) and 0.75 eV (79%), against measurements that we had marked beforehand as weak.", "In random samples, the differences between a case's states and tops moved by a mean 0.01 eV (1% of their mean size) and at most 0.10 eV, in 174 cases, with two more k-points each way in rev-vdW-DF2. Lone atoms' formation energies then moved by a mean 0.01 eV (1% of their mean size) and at most 0.14 eV, in 171 cases. The Bader charges' grid wasn't tested.", "Our DFT code, a second code with its own datasets, differed on the energies between states and tops by a mean 0.02 eV (1% of their mean size) and at most 0.14 eV, in 122 cases, and in r²SCAN+rVV10 by a mean 0.02 eV (1% of their mean size) and at most 0.15 eV, in 122 cases. It didn't repeat the formation energies.", "On lattice sites, a larger slab moved those differences in rev-vdW-DF2 by a mean 0.11 eV (13% of their mean size) and at most 0.53 eV, in 18 cases, and the formation energies by a mean 0.09 eV (5% of their mean size) and at most 0.59 eV, in 20 cases.", "Between the atoms, a larger slab moved those differences in rev-vdW-DF2 by a mean 0.08 eV (4% of their mean size) and at most 0.37 eV, in 9 cases, and the formation energies by a mean 0.05 eV (4% of their mean size) and at most 0.20 eV, in 9 cases.", "With three times the starts, on the same potential, 1 of 119 states and 1 of 15 tops were new or over 0.05 eV lower."], "sites": [{"site_under_the_outermost_atoms_Å": 0.0, "the_guest_lies": "in the site", "formation_energy_eV": {"rev-vdW-DF2": 0.85, "RPBE": 0.53, "BEEF-vdW": 0.49, "r²SCAN+rVV10": 0.79, "range": "0.36 eV, 54% of their mean size", "signs": "agree"}, "energy_over_that_at_5.1_Å_eV": {"rev-vdW-DF2": -0.09, "RPBE": -0.36, "BEEF-vdW": -0.34, "r²SCAN+rVV10": -0.17, "range": "0.27 eV, 112% of their mean size", "signs": "agree"}, "in_rev-vdW-DF2": {"move_off_the_site_Å": 0.22, "height_over_the_clean_face's_outermost_atoms_Å": 0.16, "nearest_neighbours_Å": {"Si": [2.4], "Pt": [2.72, 2.73, 2.74, 2.81]}, "bader_charge_e": -0.17, "largest_move_of_a_film_atom_Å": 0.39, "it_and_its_neighbours_Å": "Pd 0.00 0.00 0.16; Si 1.02 1.41 -1.50; Pt -0.19 -2.45 -1.02; Pt 2.18 -0.68 -1.35; Pt -1.21 2.16 -1.00; Pt -2.39 -0.53 -1.22"}}, {"site_under_the_outermost_atoms_Å": 1.9, "the_guest_lies": "in the site", "formation_energy_eV": {"rev-vdW-DF2": 1.15, "RPBE": 1.02, "BEEF-vdW": 1.0, "r²SCAN+rVV10": 1.16, "range": "0.16 eV, 15% of their mean size", "signs": "agree"}, "energy_over_that_at_5.1_Å_eV": {"rev-vdW-DF2": 0.21, "RPBE": 0.12, "BEEF-vdW": 0.17, "r²SCAN+rVV10": 0.2, "range": "0.09 eV, 51% of their mean size", "signs": "agree"}, "in_rev-vdW-DF2": {"move_off_the_site_Å": 0.29, "height_over_the_clean_face's_outermost_atoms_Å": -2.05, "nearest_neighbours_Å": {"Si": [2.38, 2.55], "Pt": [2.66, 2.67, 2.7, 2.71, 2.72, 2.79]}, "bader_charge_e": -0.32, "largest_move_of_a_film_atom_Å": 0.54, "it_and_its_neighbours_Å": "Pd 0.00 0.00 -2.05; Si -1.03 -1.48 -0.50; Si -2.30 -0.55 -2.99; Pt 0.24 2.45 -1.05; Pt -0.22 -1.19 -4.44; Pt -2.33 0.55 -0.81; Pt 2.42 0.49 -0.93; Pt 1.16 -2.29 -1.15; Pt 1.13 1.61 -4.03"}}, {"site_under_the_outermost_atoms_Å": 3.1, "the_guest_lies": "in the site", "formation_energy_eV": {"rev-vdW-DF2": 1.11, "RPBE": 0.93, "BEEF-vdW": 0.84, "r²SCAN+rVV10": 1.07, "range": "0.27 eV, 27% of their mean size", "signs": "agree"}, "energy_over_that_at_5.1_Å_eV": {"rev-vdW-DF2": 0.17, "RPBE": 0.04, "BEEF-vdW": 0.01, "r²SCAN+rVV10": 0.11, "range": "0.16 eV, of values near zero", "signs": "too near zero to tell"}, "in_rev-vdW-DF2": {"move_off_the_site_Å": 0.34, "height_over_the_clean_face's_outermost_atoms_Å": -2.8, "nearest_neighbours_Å": {"Si": [2.49, 2.72, 2.77], "Pt": [2.66, 2.7, 2.71, 2.77, 2.78, 2.88]}, "bader_charge_e": -0.21, "largest_move_of_a_film_atom_Å": 0.6, "it_and_its_neighbours_Å": "Pd 0.00 0.00 -2.80; Si -0.07 -2.36 -2.02; Pt -1.21 -0.32 -0.45; Pt 2.32 0.69 -4.00; Pt 0.94 -2.03 -4.33; Si 1.14 -0.79 -0.46; Pt 1.33 1.56 -0.93; Si -1.26 -1.26 -4.92; Pt -2.42 0.70 -3.98; Pt -0.02 2.53 -4.16"}}, {"site_under_the_outermost_atoms_Å": 5.1, "the_guest_lies": "in the site", "formation_energy_eV": {"rev-vdW-DF2": 0.94, "RPBE": 0.9, "BEEF-vdW": 0.83, "r²SCAN+rVV10": 0.96, "range": "0.13 eV, 14% of their mean size", "signs": "agree"}, "in_rev-vdW-DF2": {"move_off_the_site_Å": 0.18, "height_over_the_clean_face's_outermost_atoms_Å": -5.09, "nearest_neighbours_Å": {"Si": [2.52, 2.56], "Pt": [2.66, 2.67, 2.67, 2.67, 2.77, 2.78]}, "bader_charge_e": -0.26, "largest_move_of_a_film_atom_Å": 0.33, "it_and_its_neighbours_Å": "Pd 0.00 0.00 -5.09; Si -0.05 2.33 -6.04; Si 1.23 1.35 -3.29; Pt 0.96 0.53 -7.51; Pt -2.40 -0.63 -4.10; Pt -1.06 2.07 -3.78; Pt 2.42 -0.69 -4.19; Pt -0.02 -2.52 -3.94; Pt -1.40 -1.36 -7.07"}}], "run_times": ["rev-vdW-DF2 single points on a crystal at several volumes in VASP, 3 runs (1 to 8 atoms): 374 to 790 s each on 16 vCPUs (AMD EPYC).", "RPBE single points on a crystal at several volumes in VASP, 3 runs (1 to 8 atoms): 23 to 208 s each on 16 vCPUs (AMD EPYC).", "BEEF-vdW single points on a crystal at several volumes in VASP, 3 runs (1 to 8 atoms): 225 to 862 s each on 16 vCPUs (AMD EPYC, Intel Xeon).", "r²SCAN+rVV10 single points on a crystal at several volumes in VASP, 3 runs (1 to 8 atoms): 84 to 845 s each on 16 vCPUs (AMD EPYC).", "a search with the learned potential PET-MAD, 5 runs (64 atoms): 54 to 73 s each on 16 vCPUs (AMD EPYC, Intel Xeon).", "rev-vdW-DF2 relaxation of a slab in VASP, with the learned potential PET-MAD choosing the steps, 7 runs (64 atoms): 682 to 1,365 s each on 16 vCPUs (AMD EPYC, Intel Xeon).", "rev-vdW-DF2 single point on a slab in VASP, with Bader's charges by critic2, 5 runs (64 atoms): 338 to 597 s each on 16 vCPUs (AMD EPYC).", "RPBE, BEEF-vdW and r²SCAN+rVV10 single points on a slab in VASP, 5 runs (64 atoms): 1,427 to 2,132 s each on 16 vCPUs (AMD EPYC, Intel Xeon).", "rev-vdW-DF2 test for spin in VASP, 5 runs (64 atoms): 1,245 to 7,317 s each on 16 vCPUs (AMD EPYC, Intel Xeon)."]}